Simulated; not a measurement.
{"formula": "Ag2Zn2TeO6", "space_group": "C2/m", "property": "relaxed structure and formation energy", "method": {"name": "r²SCAN", "program": "dft", "known_error": "On oxides and halides in our tests, it missed measured formation enthalpies by 0.07 eV per atom and volumes by 1% on average. Its competing phases and elements may have used any of our builds. Put on one zero, their energies agreed within 0.13 meV per atom in nine of ten, but about one magnetic run in fifty ended in another state."}, "notes": ["A learned potential took the relaxation's first steps, and DFT finished it. No distortion of lower symmetry was looked for, except any that an order of spins or orbitals brings, so the crystal may be unstable against one.", "The values with spin–orbit coupling rest on a further run, with no atom moved. All the others leave it out.", "The hull is built from a list of measured and predicted phases of these elements, in the same method. Most of those were relaxed by a learned potential and then loosely by DFT, which in a few left the potential's cell as it was.", "In our tests the cohesive energies of 22 transition metals missed by 0.4 eV per atom on average, and a compound carries its elements' errors in proportion.", "A label such as O1 counts that element's sites, in the structure's order.", "The formation energy is relative to fcc Ag, hcp Zn, trigonal Te and O₂ molecules.", "Our list of phases has no other structure of this formula, so none was compared.", "r²SCAN puts Cu's and Ag's filled d levels too high, so such a compound's gap is typically 0.8 to 1.5 eV too narrow, and can close."], "values": {"formation_energy_eV_per_atom": -1.051, "energy_above_hull_meV_per_atom": 30, "cohesive_energy_eV_per_atom": 3.6, "band_gap_eV": 1.11, "gap_is_direct": false, "least_direct_gap_eV": 1.23, "density_g_per_cm3": 6.18, "volume_Å3_per_atom": 13.92, "magnetic_order": "none", "formation_energy_with_spin_orbit_eV_per_atom": -1.044, "band_gap_with_spin_orbit_eV": 1.1, "least_direct_gap_with_spin_orbit_eV": 1.22, "dimensions_of_bonding": 3, "is_polar": false, "nearest_neighbours_Å": {"Te–O": 1.91, "Zn–O": 2.08, "Ag–O": 2.11}, "neighbours": {"Ag": "2 O at 2.11 Å (177° apart) and 3 Ag (1 at 3.01 and 2 at 3.10 Å)", "Zn": "6 O (2 at 2.08, 2 at 2.12 and 2 at 2.15 Å) [ZnO₆ octahedron, angles 77 to 101°]", "Te": "6 O (2 at 1.91 and 4 at 1.96 Å) [TeO₆ octahedron, angles 85 to 95°]", "O1": "1 Te at 1.91 Å and 2 Zn at 2.08 Å", "O2": "1 Te at 1.96 Å, 1 Ag at 2.11 Å and 2 Zn at 2.12 and 2.15 Å"}, "shortest_distances_of_other_pairs_Å": {"Zn–Zn": 2.98, "Ag–Zn": 3.53}, "lowest_mixture_of_other_formulas": [{"formula": "Zn3TeO6", "space_group": "C2/c", "share_of_atoms": 0.606, "formation_energy_eV_per_atom": -1.472, "structure_is_by_analogy": true}, {"formula": "Ag6TeO6", "space_group": "R-3", "share_of_atoms": 0.394, "formation_energy_eV_per_atom": -0.48, "structure_is_by_analogy": true}], "energy_above_that_mixture_meV_per_atom": 30}, "structure": {"cell": {"a": 5.334, "b": 9.18, "c": 6.292, "beta": 96.48}, "sites": [["Ag", "4g", 0, 0.1637, 0], ["Zn", "4h", 0, 0.3376, 0.5], ["Te", "2c", 0, 0, 0.5], ["O", "4i", 0.3253, 0, 0.661], ["O", "8j", 0.1267, 0.1571, 0.3302]], "relaxed_in": "r²SCAN", "before_relaxation": {"source": "a calculated one from the Alexandria database", "space_group": "C2/m", "cell": {"a": 5.434, "b": 9.336, "c": 6.389, "beta": 96.56}, "sites": [["Ag", "4g", 0, 0.1621, 0], ["Zn", "4h", 0, 0.3375, 0.5], ["Te", "2c", 0, 0, 0.5], ["O", "4i", 0.3256, 0, 0.6587], ["O", "8j", 0.1242, 0.1573, 0.3297]]}}, "notes_on_the_results": {"notes": ["Through its 6 O, Zn shares edges with 3 Zn and 3 Te. Through its 6 O, Te shares edges with 6 Zn. That count leaves out Ag.", "The relaxed crystal is itself among the listed phases, one from Alexandria.", "No lower state came from starting with parallel or opposed spins.", "The band gap is indirect, from a point near k = (0.14, 0, −0.36) to Γ. The least direct gap lies at Γ. Here k is in the reciprocal axes of the conventional cell."]}, "run_times": {"relaxation_and_ground_state": ["The learned potential PET-MAD, first guess at the structure, which DFT may not use (11 atoms): 12 s on 4 vCPUs (AMD EPYC).", "r²SCAN single point, 5 runs (11 atoms): from 5 s (45 k-points, light settings) to 16 s (240 k-points) on 4 vCPUs (AMD EPYC), summing to 57 s.", "r²SCAN relaxation (11 atoms, 60 k-points, 8 steps): 17 s on 4 vCPUs (AMD EPYC).", "r²SCAN single point with band energies (11 atoms, 60 k-points, bands at 136 k-points): 10 s on 16 vCPUs (AMD EPYC).", "r²SCAN single point with band energies (11 atoms, 60 k-points, bands at 21 k-points): 11 s on 4 vCPUs (AMD EPYC).", "r²SCAN+SOC single point with band energies (11 atoms, 45 k-points, bands at 12 k-points): 8 s on 16 vCPUs (AMD EPYC).", "Together these used 11 vCPU-minutes."]}}